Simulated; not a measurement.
{"formula": "CoNi3Si8", "space_group": "Pm-3m", "property": "surface energy and work function", "of": {"face": "(1 0 0)", "termination": "half a plane of Ni, with 4 Si at 1.35 Å beneath it as cut"}, "method": {"name": "r²SCAN on a slab", "program": "dft", "known_error": "In our r²SCAN tests, work functions were 0.2 eV too low on average and up to 0.7 (37 faces of 16 crystals), and five elements' mean surface energies within 21% of measurement; compounds' are untested."}, "notes": ["The slab has no spin, so any moment that Ni would take up at the face is left out.", "The surface stress is rough: in our test on one face of a metal, it went from 0.8 to 1.9 N/m with the mesh and the thickness.", "The cut leaves half of one plane on each side, and a face that ends in a whole plane can have very different values.", "The cut breaks 27.9 Ni–Si (2.32 Å) bonds per nm², for the two new faces together.", "The slab is bare and stoichiometric. A learned potential (PET-OMat) chose its cut and starting positions, from which r²SCAN relaxed it. A reconstruction may have been missed, and no other thickness was tried."], "structure": {"cell": {"a": 5.351}, "sites": [["Co", "1a", 0, 0, 0], ["Ni", "3c", 0, 0.5, 0.5], ["Si", "8g", 0.2481, 0.2481, 0.2481]], "relaxed_in": "r²SCAN", "starting_structure": "an ordered model of a disordered alloy, made by putting other elements into a structure from the Materials Project or the Crystallography Open Database and relaxing it with the learned potential PET-OMat", "slab": {"atoms": 24, "thickness_A": 10.7, "surface_cell": {"a": 5.35, "b": 5.35, "gamma": 90.0}}}, "values": {"surface_energy_J_per_m2": 1.95, "work_function_eV": 4.64, "tensile_surface_stress_averaged_over_directions_N_per_m": 0.5, "outer_atoms_move_out_from_slab_middle_A": {"Ni": -0.32}}, "ground_state": {"method": "r²SCAN", "program": "dft", "energy_above_hull_meV_per_atom": 0, "magnetic_order": "none"}, "notes_on_the_results": {"notes": ["Another cut of this face gives 2.02 J/m², as the mean of its two sides."]}, "run_times": {"this_property": ["The learned potential PET-OMat, first guess at the structure, which DFT may not use (12 atoms): 8 s on 4 vCPUs (AMD EPYC).", "The learned potential PET-OMat, screening and relaxations of candidate slabs, 3 runs (at most 112 atoms): from 37 s (1 face) to 79 s (8 faces) on 16 vCPUs (Intel Xeon), summing to 2.8 min.", "r²SCAN relaxation in a fixed cell, 4 runs (cell with vacuum): from 15 s (24 atoms, 49 k-points, 5 steps) to 25 s (36 atoms, 35 k-points, 4 steps) on 16 vCPUs (AMD EPYC), summing to 85 s.", "r²SCAN single point, 4 runs (cell with vacuum): from 14 s (24 atoms, 121 k-points) to 39 s (36 atoms, 88 k-points) on 16 vCPUs (AMD EPYC), summing to 89 s.", "r²SCAN single point, 3 runs (12 atoms): from 20 s (1,573 k-points) to 53 s (1,584 k-points) on 4 vCPUs (AMD EPYC), summing to 2.1 min.", "Together these used 99 vCPU-minutes.", "These runs were for 4 cuts of its faces together."]}}